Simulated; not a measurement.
{"film": "amorphous InGaZnO₄ (cooled at 270 K/ps)", "defect": "one H in an oxygen vacancy", "method": "Plane-wave PAW DFT in VASP 6.6.1, with the potentials In_d, Ga_d_GW, Zn, O and H, at 450 eV, in a periodic amorphous cell of about 72 metal atoms, made self-consistent at the one k-point (¼, ¼, ¼). Each run begins with a rough one in PBEsol, which in a charged cell gives a BRMIX warning, as it starts from neutral atoms. Every run is a single point at a structure that r²SCAN relaxed in our DFT code, in a cell that a learned potential had quenched. A defect's structure is a minimum from a search about one site. It needn't be the lowest there, nor its charge the stable one. The cell has one defect for about 100 O, and a uniform background cancels any charge. Its O are matched to the perfect film's by the least movement, which also names any vacant site, and a distance from the defect is from the nearest of that site and its H. r²SCAN and LAK are meta-GGAs, and HSE06 is a screened hybrid. A quadrupole coupling, as NMR sees it, is C_Q = eQV_zz/h, where V_zz is the largest principal value in size of the electric field gradient at the nucleus, with the atoms at rest and no spin. η is that tensor's asymmetry, from 0 to 1, and near 1 the sign of C_Q means little. Q is 2.85783 for ²H, −25.58 for ¹⁷O, 772 for ¹¹⁵In, 107 for ⁷¹Ga and 122 for ⁶⁷Zn, in mb (Pyykkö, Mol. Phys. 116, 1328, 2018), the last good to 8%. The cores are frozen, so their polarisation is left out. The atoms described are any H, any hydroxyl's O, the nearest metal to any H on metal and, where electrons are trapped, the nearby metal or pair of metals whose spheres gain most s electrons in r²SCAN. Beside an H, those must also match the metals that hold the electrons in our DFT code. If that leaves no O or no metal, the most changed one is added, which is that within 4 Å whose 1s level the defect moves most, up or down. In, Ga and Zn count as bonded to O within 2.65, 2.35 and 2.5 Å, and to H within 2.45, 2.2 and 2.25, and H to O within 1.3.", "film's_making": "The film is modelled by 8 cubic, periodic and stoichiometric cells of 168 atoms, with no surface and no hydrogen of their own. A learned potential cooled each from a melt, at 270 K/ps from 1,900 to 700 K, at no pressure. r²SCAN relaxed the cells to zero pressure, though a cube keeps a shear stress of about 1 GPa, and aged them: it put a vacancy (neutral, and +2) or a proton at each O, or a hydride beside each metal atom, relaxed, undid that and relaxed again, and kept any form that was over 0.04 eV lower with no O–O or metal–metal bond. A wider search can still find lower ones. A sputtered or ALD film isn't made so, and its structure may differ.", "known_errors": "Against PySCF's r²SCAN with all electrons in 11 small molecules, the gradients at In, Ga and Zn were on average 10 to 12% too small with the usual potentials, and 2 to 4% with semicore ones, which free the next s and p shells. With either they were about 4% too small at O, and 3% too large at H. In four cells of amorphous InGaZnO₄, semicore potentials raised In's by 10%, Ga's by 9% and Zn's by 4%. No value here is corrected for that. In five defects' cells with the usual potentials, a cutoff of 600 eV or four k-points moved an element's in r²SCAN by under 1% on average. No larger cell was tried, and no second code has repeated a film.", "lab_check": "Against seven measured couplings of Zn, Ga and O in crystalline oxides and hydroxides, r²SCAN's median miss was 20%, which misses our bar of 15%, LAK's 20% and HSE06's 18%. r²SCAN's were 20 to 26% too small at three Ga, 43% at the one Zn, and up to 17% too large at three O. With semicore potentials, which we tried afterwards, its median miss was 18%. We found none at In or H, or in a film.", "series": "Quadrupole couplings: single H atoms in oxygen vacancies in amorphous InGaZnO₄ (cooled at 270 K/ps)", "cell": {"name": "cell 5, site 112", "atoms_with_no_defect": "In24 Ga24 Zn24 O96", "side_Å": 12.91, "film's_density_g/cm³": 5.75}, "charge": "−1", "hydrogen_is": "H on metal", "metals_about_the_vacant_site_in_the_perfect_film": "In2Ga2", "atoms_within_4_Å_of_the_defect_or_described_below,_by_their_numbers_in_this_cell,_xyz_in_Å": "the vacant site: -0.29 -0.57 0.30; H 167: 0.00 0.00 0.00; Ga 39: -0.30 0.81 -1.33; O 115: 0.15 -1.24 2.46; In 4: -2.41 -1.29 -0.44; Ga 34: 1.12 -2.33 1.18; O 84: -2.53 -0.19 1.27; O 117: 0.71 -2.64 -0.63; O 109: -1.63 -0.31 -2.05; O 78: -0.58 2.54 -0.75; O 74: 2.43 -0.98 0.78; In 13: -1.13 0.81 2.55; In 2: 2.26 0.79 1.77; O 79: 0.83 1.00 -2.71; O 159: 2.29 1.99 -0.13; O 81: 0.67 2.19 2.02; O 163: -2.23 -3.27 0.17; Ga 38: 0.81 3.21 0.36; Zn 66: 2.55 1.09 -1.93; Zn 49: -0.67 -3.99 -0.98; O 97: 0.21 -3.93 1.87; Zn 68: -1.70 -3.85 2.01; Ga 45: -0.60 -1.98 3.98; In 15: 2.30 -2.53 -2.04; Zn 59: -0.64 0.92 5.23", "about_this_form": ["In r²SCAN this form's highest filled level lies over the conduction edge or within 0.3 eV of it, so in a larger cell the band may take its electrons.", "Its H is bonded as at charge +1, and metals nearby trap the two further electrons. Except in Ga-rich films with no In, such forms nearly always lie over their site's form at +1 in HSE06, even with the Fermi level at the conduction edge.", "The film doesn't go back once this defect is undone, so its changes include a lasting rearrangement."], "nuclei": [{"nucleus": "²H of atom 167", "is": "an H on metal", "neighbours_(and_how_many_O_each_metal_has)": "Ga at 1.58 Å (3 O); nearest O at 2.64 and 2.71 Å", "C_Q_MHz": {"r²SCAN": 0.069, "LAK": 0.072, "HSE06": 0.07}, "η": {"r²SCAN": 0.09, "LAK": 0.1, "HSE06": 0.09}}, {"nucleus": "¹⁷O of atom 97", "is": "the most changed O within 4 Å", "neighbours_(and_how_many_O_each_metal_has)": "Zn at 1.91 Å (4 O), Ga at 1.97 Å (5 O), In at 2.10 Å (5 O)", "from_the_defect_Å": 3.74, "in_the_perfect_film": "Ga at 1.88 Å (4 O), Zn at 1.98 Å (4 O), Ga at 2.11 Å (5 O), In at 2.34 Å (5 O)", "moved_from_there_Å": 1.2, "in_the_perfect_film_in_r²SCAN": {"C_Q_MHz": -3.02, "η": 0.56}, "C_Q_MHz": {"r²SCAN": 3.85, "LAK": 3.63, "HSE06": 3.97}, "η": {"r²SCAN": 0.13, "LAK": 0.17, "HSE06": 0.1}}, {"nucleus": "⁷¹Ga of atom 39", "is": "the nearest metal to an H on metal", "neighbours": "O at 1.79, 1.85 and 1.88 Å; H at 1.58 Å; nearest metal Zn at 2.93 Å", "from_the_defect_Å": 1.58, "in_the_perfect_film": "O at 1.77, 1.83, 1.85 and 1.92 Å; nearest metal In at 2.98 Å", "moved_from_there_Å": 0.24, "in_the_perfect_film_in_r²SCAN": {"C_Q_MHz": 28.2, "η": 0.55}, "C_Q_MHz": {"r²SCAN": 23.3, "LAK": 23.1, "HSE06": 24.0}, "η": {"r²SCAN": 0.98, "LAK": 0.98, "HSE06": 1.0}}, {"nucleus": "¹¹⁵In of atom 13", "is": "a metal with a share of the trapped electrons", "neighbours": "O at 2.15, 2.19, 2.33 and 2.42 Å; nearest metal Zn at 2.72 Å", "from_the_defect_Å": 2.77, "in_the_perfect_film": "O at 2.04, 2.12, 2.16, 2.20, 2.27 and 2.36 Å; nearest metal Ga at 3.11 Å", "moved_from_there_Å": 0.78, "s_electrons_gained_in_r²SCAN": 0.21, "in_the_perfect_film_in_r²SCAN": {"C_Q_MHz": -147, "η": 0.75}, "C_Q_MHz": {"r²SCAN": -223, "LAK": -235, "HSE06": -239}, "η": {"r²SCAN": 0.87, "LAK": 0.78, "HSE06": 0.82}}, {"nucleus": "⁶⁷Zn of atom 59", "is": "a metal with a share of the trapped electrons", "neighbours": "O at 2.00, 2.01, 2.14 and 2.15 Å; nearest metal In at 2.72 Å", "from_the_defect_Å": 5.16, "in_the_perfect_film": "O at 1.99, 2.01, 2.02, 2.13 and 2.35 Å; nearest metal Ga at 2.77 Å", "moved_from_there_Å": 0.32, "s_electrons_gained_in_r²SCAN": 0.05, "in_the_perfect_film_in_r²SCAN": {"C_Q_MHz": 22.7, "η": 0.58}, "C_Q_MHz": {"r²SCAN": -14.8, "LAK": 14.8, "HSE06": 15.0}, "η": {"r²SCAN": 0.9, "LAK": 0.97, "HSE06": 0.98}}], "other_atoms_within_4_Å": {"columns": "the atom (and its neighbours), its distance from the defect in Å, C_Q in MHz in the perfect film in r²SCAN, the same here in r²SCAN, LAK and HSE06, and η here in r²SCAN", "rows": ["O 115 (InGa2, was InGaZn) 2.31 4.48 5.39 5.02 5.53 0.77", "In 4 (4 O, was 5 O) 2.36 258 334 331 353 0.63", "Ga 34 (5 O, was 4 O) 2.42 16.4 20.8 21.1 21.6 0.13", "O 84 (In2Zn) 2.46 2.19 4.56 4.22 4.83 0.77", "O 117 (InGaZn) 2.48 5.36 4.96 4.62 5.17 0.43", "O 109 (InGa2) 2.64 4.52 5.05 4.74 5.25 0.18", "O 78 (InGa2, was In2Ga2) 2.71 2.67 3.18 2.86 3.43 0.74", "O 74 (In2Ga) 2.74 5.22 4.86 4.57 5.06 0.61", "In 2 (5 O) 2.97 189 223 224 236 0.84", "O 79 (GaZn2) 3.01 4.04 4.62 4.26 4.84 0.44", "O 159 (InGaZn2) 3.03 1.87 1.67 1.57 1.74 0.75", "O 81 (In2GaZn) 3.06 1.59 -1.73 -1.70 -1.82 0.34", "O 163 (In2Zn2) 3.33 -2.56 -3.24 -3.07 -3.38 0.67", "Ga 38 (5 O) 3.33 20.3 15.7 15.6 16.1 0.86", "Zn 66 (4 O) 3.38 17.5 16.4 16.5 16.7 0.25", "Zn 49 (4 O) 3.68 14.5 16.3 16.5 16.6 0.42", "Zn 68 (4 O) 3.95 16.0 7.1 7.1 7.4 0.53", "Ga 45 (4 O, was 5 O) 3.95 24.6 19.3 19.4 20.4 0.95", "In 15 (6 O) 3.97 208 187 185 199 0.68"]}, "run_times": ["r²SCAN ground state, with core levels and field gradients, in VASP, 2 runs (168 atoms): 610 to 711 s each on 16 vCPUs (Intel Xeon).", "LAK ground state, with core levels and field gradients, in VASP (168 atoms): 596 s on 16 vCPUs (AMD EPYC).", "HSE06 ground state, with core levels and field gradients, in VASP (168 atoms): 4,064 s on 16 vCPUs (AMD EPYC)."]}